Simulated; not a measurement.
{"series": "The ions of MoCp2X, in the gas", "what_changes": "the ligand X", "about": "These values are gathered from the members' own records, and the series may have further members that aren't given here. A pair of members is compared in the methods that have both. The methods disagree on it if two put it in opposite orders, each by more than any stated margin, and it's otherwise too close to tell if one is within that margin. Signs are counted likewise. A percentage is null where the mean size is within the margin. Agreement between methods doesn't show that they're right.", "quantities": [{"quantity": "the vertical ionisation energy, in eV", "methods_and_checks": ["Single points in PySCF, in a triple-zeta basis with diffuse functions (quadruple zeta for CCSD(T)), on ωB97X-D3(BJ) structures, with a shared spin–orbit shift and, unless the value is vertical, zero-point energy. A member may never have been made. The check that follows covers only the members that are marked as within it. On 24 measured vertical ionisation energies of transition metals' compounds (d⁰ and d¹⁰ halides and oxides, metallocenes and two carbonyls), ωB97M-V is off by a mean of 0.22 eV (2.3%), which passes the limit of 5% that was set beforehand, as do its trends."], "members": [{"member": "MoCp2H (X = H)", "ωB97M-V": 6.17, "PBE0-D3(BJ)": 6.12, "r²SCAN-D4": 6.15, "B2GP-PLYP-D3(BJ)": 6.22}, {"member": "MoCp2Me (X = Me)", "ωB97M-V": 5.95, "PBE0-D3(BJ)": 5.84, "r²SCAN-D4": 5.86, "B2GP-PLYP-D3(BJ)": 5.95}, {"member": "MoCp2F (X = F)", "note": "In ωB97M-V, MoCp2F⁺ at the neutral's structure is a mixture of spins (⟨S²⟩ is 0.28, against 0.00 for a pure singlet), and no energy is corrected for that.", "ωB97M-V": 6.24, "PBE0-D3(BJ)": 6.19, "r²SCAN-D4": 6.13, "B2GP-PLYP-D3(BJ)": 6.19}, {"member": "MoCp2Cl (X = Cl)", "note": "In ωB97M-V, MoCp2Cl⁺ at the neutral's structure is a mixture of spins (⟨S²⟩ is 0.29, against 0.00 for a pure singlet), and no energy is corrected for that.", "ωB97M-V": 6.38, "PBE0-D3(BJ)": 6.3, "r²SCAN-D4": 6.23, "B2GP-PLYP-D3(BJ)": 6.31}, {"member": "MoCp2Br (X = Br)", "note": "In ωB97M-V, MoCp2Br⁺ at the neutral's structure is a mixture of spins (⟨S²⟩ is 0.32, against 0.00 for a pure singlet), and no energy is corrected for that.", "ωB97M-V": 6.41, "PBE0-D3(BJ)": 6.3, "r²SCAN-D4": 6.23, "B2GP-PLYP-D3(BJ)": 6.32}, {"member": "MoCp2(NH2) (X = NH2, amido)", "ωB97M-V": 5.27, "PBE0-D3(BJ)": 5.27, "r²SCAN-D4": 5.24, "B2GP-PLYP-D3(BJ)": 5.07}, {"member": "MoCp2(OH) (X = OH, hydroxo)", "ωB97M-V": 5.74, "PBE0-D3(BJ)": 5.75, "r²SCAN-D4": 5.71, "B2GP-PLYP-D3(BJ)": 5.57}, {"member": "MoCp2(OMe) (X = OMe, methoxo)", "ωB97M-V": 6.14, "PBE0-D3(BJ)": 6.0, "r²SCAN-D4": 5.99, "B2GP-PLYP-D3(BJ)": 6.08}], "agreement": {"margin": 0.05, "all methods": {"on_each_member's_sign": {"agree": 8, "disagree": 0}, "on_each_pair's_order": {"agree": 25, "disagree": 0, "too_close_to_tell": 3}}, "PBE0-D3(BJ) against ωB97M-V": {"on_each_member's_sign": {"agree": 8, "disagree": 0}, "on_each_pair's_order": {"agree": 26, "disagree": 0, "too_close_to_tell": 2}, "mean_difference": -0.0663, "mean_absolute_difference_as_percent_of_the_mean_size": 1.1, "mean_absolute_difference_in_changes_between_members_as_percent_of_their_mean_size": 15.0}, "r²SCAN-D4 against ωB97M-V": {"on_each_member's_sign": {"agree": 8, "disagree": 0}, "on_each_pair's_order": {"agree": 25, "disagree": 0, "too_close_to_tell": 3}, "mean_difference": -0.095, "mean_absolute_difference_as_percent_of_the_mean_size": 1.6, "mean_absolute_difference_in_changes_between_members_as_percent_of_their_mean_size": 17.4}, "B2GP-PLYP-D3(BJ) against ωB97M-V": {"on_each_member's_sign": {"agree": 8, "disagree": 0}, "on_each_pair's_order": {"agree": 25, "disagree": 0, "too_close_to_tell": 3}, "mean_difference": -0.0737, "mean_absolute_difference_as_percent_of_the_mean_size": 1.4, "mean_absolute_difference_in_changes_between_members_as_percent_of_their_mean_size": 22.6}}}, {"quantity": "the adiabatic ionisation energy, in eV", "methods_and_checks": ["Single points in PySCF, in a triple-zeta basis with diffuse functions (quadruple zeta for CCSD(T)), on ωB97X-D3(BJ) structures, with a shared spin–orbit shift and, unless the value is vertical, zero-point energy. A member may never have been made. Each ion has the lowest form that any start reached. Other isomers weren't searched for, and may lie lower. The check that follows covers only the members that are marked as within it. On 23 measured adiabatic ionisation energies of transition metals' compounds (small oxides, carbonyls, Cp compounds and three monofluorides), ωB97M-V is off by a mean of 0.22 eV (2.9%), which passes the limit of 5% that was set beforehand, as do its trends."], "members": [{"member": "MoCp2H (X = H)", "ωB97M-V": 6.02, "PBE0-D3(BJ)": 5.99, "r²SCAN-D4": 6.0, "B2GP-PLYP-D3(BJ)": 6.08}, {"member": "MoCp2Me (X = Me)", "note": "The methods disagree on the spin of MoCp2Me⁺: the singlet is lower in B2GP-PLYP-D3(BJ), by up to 0.06 eV. The relaxed MoCp2Me⁺ is taken as the triplet in every method.", "ωB97M-V": 5.86, "PBE0-D3(BJ)": 5.76, "r²SCAN-D4": 5.76, "B2GP-PLYP-D3(BJ)": 5.86}, {"member": "MoCp2F (X = F)", "ωB97M-V": 6.09, "PBE0-D3(BJ)": 6.08, "r²SCAN-D4": 6.08, "B2GP-PLYP-D3(BJ)": 5.93}, {"member": "MoCp2Cl (X = Cl)", "note": "The methods disagree on the spin of MoCp2Cl⁺: the triplet is lower in PBE0-D3(BJ) and r²SCAN-D4, by up to 0.03 eV. The relaxed MoCp2Cl⁺ is taken as the singlet in every method.", "ωB97M-V": 6.29, "PBE0-D3(BJ)": 6.24, "r²SCAN-D4": 6.22, "B2GP-PLYP-D3(BJ)": 6.07}, {"member": "MoCp2Br (X = Br)", "note": "The methods disagree on the spin of MoCp2Br⁺: the triplet is lower in PBE0-D3(BJ) and r²SCAN-D4, by up to 0.04 eV. The relaxed MoCp2Br⁺ is taken as the singlet in every method.", "ωB97M-V": 6.32, "PBE0-D3(BJ)": 6.27, "r²SCAN-D4": 6.24, "B2GP-PLYP-D3(BJ)": 6.08}, {"member": "MoCp2(NH2) (X = NH2, amido)", "ωB97M-V": 5.18, "PBE0-D3(BJ)": 5.17, "r²SCAN-D4": 5.18, "B2GP-PLYP-D3(BJ)": 4.99}, {"member": "MoCp2(OH) (X = OH, hydroxo)", "ωB97M-V": 5.62, "PBE0-D3(BJ)": 5.61, "r²SCAN-D4": 5.61, "B2GP-PLYP-D3(BJ)": 5.45}, {"member": "MoCp2(OMe) (X = OMe, methoxo)", "ωB97M-V": 5.51, "PBE0-D3(BJ)": 5.5, "r²SCAN-D4": 5.49, "B2GP-PLYP-D3(BJ)": 5.3}], "agreement": {"margin": 0.05, "all methods": {"on_each_member's_sign": {"agree": 8, "disagree": 0}, "on_each_pair's_order": {"agree": 24, "disagree": 1, "too_close_to_tell": 3}}, "PBE0-D3(BJ) against ωB97M-V": {"on_each_member's_sign": {"agree": 8, "disagree": 0}, "on_each_pair's_order": {"agree": 27, "disagree": 0, "too_close_to_tell": 1}, "mean_difference": -0.0337, "mean_absolute_difference_as_percent_of_the_mean_size": 0.6, "mean_absolute_difference_in_changes_between_members_as_percent_of_their_mean_size": 7.2}, "r²SCAN-D4 against ωB97M-V": {"on_each_member's_sign": {"agree": 8, "disagree": 0}, "on_each_pair's_order": {"agree": 27, "disagree": 0, "too_close_to_tell": 1}, "mean_difference": -0.0387, "mean_absolute_difference_as_percent_of_the_mean_size": 0.7, "mean_absolute_difference_in_changes_between_members_as_percent_of_their_mean_size": 9.1}, "B2GP-PLYP-D3(BJ) against ωB97M-V": {"on_each_member's_sign": {"agree": 8, "disagree": 0}, "on_each_pair's_order": {"agree": 24, "disagree": 1, "too_close_to_tell": 3}, "mean_difference": -0.141, "mean_absolute_difference_as_percent_of_the_mean_size": 2.7, "mean_absolute_difference_in_changes_between_members_as_percent_of_their_mean_size": 25.1}}}, {"quantity": "the adiabatic electron affinity, in eV", "methods_and_checks": ["Single points in PySCF, in a triple-zeta basis with diffuse functions (quadruple zeta for CCSD(T)), on ωB97X-D3(BJ) structures, with a shared spin–orbit shift and, unless the value is vertical, zero-point energy. A member may never have been made. Each ion has the lowest form that any start reached. Other isomers weren't searched for, and may lie lower. The check that follows covers only the members that are marked as within it. On 36 measured adiabatic electron affinities of transition metals' compounds (mostly oxides and carbonyls, with only two halides), ωB97M-V is off by a mean of 0.20 eV (9.8%), which passes the limit of 12% that was set beforehand, as do its trends."], "members": [{"member": "MoCp2H (X = H)", "ωB97M-V": 0.58, "PBE0-D3(BJ)": 0.57, "r²SCAN-D4": 0.61, "B2GP-PLYP-D3(BJ)": 0.81}, {"member": "MoCp2Me (X = Me)", "ωB97M-V": 0.65, "PBE0-D3(BJ)": 0.66, "r²SCAN-D4": 0.69, "B2GP-PLYP-D3(BJ)": 0.88}, {"member": "MoCp2F (X = F)", "ωB97M-V": 0.75, "PBE0-D3(BJ)": 0.76, "r²SCAN-D4": 0.78, "B2GP-PLYP-D3(BJ)": 0.96}, {"member": "MoCp2Cl (X = Cl)", "ωB97M-V": 1.04, "PBE0-D3(BJ)": 1.03, "r²SCAN-D4": 1.04, "B2GP-PLYP-D3(BJ)": 1.2}, {"member": "MoCp2Br (X = Br)", "ωB97M-V": 1.12, "PBE0-D3(BJ)": 1.11, "r²SCAN-D4": 1.12, "B2GP-PLYP-D3(BJ)": 1.27}, {"member": "MoCp2(NH2) (X = NH2, amido)", "ωB97M-V": 0.54, "PBE0-D3(BJ)": 0.54, "r²SCAN-D4": 0.55, "B2GP-PLYP-D3(BJ)": 0.72}, {"member": "MoCp2(OH) (X = OH, hydroxo)", "ωB97M-V": 0.67, "PBE0-D3(BJ)": 0.69, "r²SCAN-D4": 0.7, "B2GP-PLYP-D3(BJ)": 0.87}, {"member": "MoCp2(OMe) (X = OMe, methoxo)", "ωB97M-V": 0.78, "PBE0-D3(BJ)": 0.77, "r²SCAN-D4": 0.78, "B2GP-PLYP-D3(BJ)": 0.95}], "agreement": {"margin": 0.05, "all methods": {"on_each_member's_sign": {"agree": 8, "disagree": 0}, "on_each_pair's_order": {"agree": 25, "disagree": 0, "too_close_to_tell": 3}}, "PBE0-D3(BJ) against ωB97M-V": {"on_each_member's_sign": {"agree": 8, "disagree": 0}, "on_each_pair's_order": {"agree": 25, "disagree": 0, "too_close_to_tell": 3}, "mean_difference": 0.0, "mean_absolute_difference_as_percent_of_the_mean_size": 1.3, "mean_absolute_difference_in_changes_between_members_as_percent_of_their_mean_size": 5.6}, "r²SCAN-D4 against ωB97M-V": {"on_each_member's_sign": {"agree": 8, "disagree": 0}, "on_each_pair's_order": {"agree": 25, "disagree": 0, "too_close_to_tell": 3}, "mean_difference": 0.0175, "mean_absolute_difference_as_percent_of_the_mean_size": 2.3, "mean_absolute_difference_in_changes_between_members_as_percent_of_their_mean_size": 7.9}, "B2GP-PLYP-D3(BJ) against ωB97M-V": {"on_each_member's_sign": {"agree": 8, "disagree": 0}, "on_each_pair's_order": {"agree": 25, "disagree": 0, "too_close_to_tell": 3}, "mean_difference": 0.191, "mean_absolute_difference_as_percent_of_the_mean_size": 25.0, "mean_absolute_difference_in_changes_between_members_as_percent_of_their_mean_size": 15.4}}}, {"quantity": "the peak of the total cross section for ionisation by electrons, in Å²", "methods_and_checks": ["The binary-encounter-Bethe (BEB) model, on PySCF's Hartree–Fock orbitals with its threshold moved to DFT's ionisation energy, or on G₀W₀'s levels from ωB97X-D3(BJ). Both have core potentials beyond Ne. On 1 measured peak cross section of a transition metal's compound, BEB on Hartree–Fock's levels is off by 0.30 Å² (2.0%), but that is too few to judge."], "members": [{"member": "MoCp2H (X = H)", "BEB on Hartree–Fock's levels": 27.7, "BEB on G₀W₀'s levels": 32.4}, {"member": "MoCp2Me (X = Me)", "BEB on Hartree–Fock's levels": 30.5, "BEB on G₀W₀'s levels": 35.8}, {"member": "MoCp2F (X = F)", "BEB on Hartree–Fock's levels": 27.0, "BEB on G₀W₀'s levels": 32.0}, {"member": "MoCp2Cl (X = Cl)", "BEB on Hartree–Fock's levels": 29.8, "BEB on G₀W₀'s levels": 35.0}, {"member": "MoCp2Br (X = Br)", "BEB on Hartree–Fock's levels": 30.7, "BEB on G₀W₀'s levels": 36.0}, {"member": "MoCp2(NH2) (X = NH2, amido)", "BEB on Hartree–Fock's levels": 30.4, "BEB on G₀W₀'s levels": 36.0}, {"member": "MoCp2(OH) (X = OH, hydroxo)", "BEB on Hartree–Fock's levels": 28.8, "BEB on G₀W₀'s levels": 34.0}, {"member": "MoCp2(OMe) (X = OMe, methoxo)", "BEB on Hartree–Fock's levels": 31.2, "BEB on G₀W₀'s levels": 37.0}], "agreement": {"BEB on G₀W₀'s levels against BEB on Hartree–Fock's levels": {"on_each_member's_sign": {"agree": 8, "disagree": 0}, "on_each_pair's_order": {"agree": 26, "disagree": 1, "too_close_to_tell": 1}, "mean_difference": 5.26, "mean_absolute_difference_as_percent_of_the_mean_size": 17.8, "mean_absolute_difference_in_changes_between_members_as_percent_of_their_mean_size": 22.2}}}, {"quantity": "the mean static electronic polarisability, in Å³", "methods_and_checks": ["ωB97M-V without its VV10 term, in PySCF, with all electrons in x2c-TZVPPall and diffuse functions. The polarisability is the electronic part alone, from the dipole in small static fields. The check that follows covers only the members that are marked as within it. On 16 measured polarisabilities (of hydrides, halides, three metallocenes and OsO4), ωB97M-V is off by a mean of 0.31 Å³ (3.6%), which passes the limit of 6% that was set beforehand, as do its trends."], "members": [{"member": "MoCp2H (X = H)", "ωB97M-V": 20.8}, {"member": "MoCp2Me (X = Me)", "ωB97M-V": 22.5}, {"member": "MoCp2F (X = F)", "ωB97M-V": 20.4}, {"member": "MoCp2Cl (X = Cl)", "ωB97M-V": 22.4}, {"member": "MoCp2Br (X = Br)", "ωB97M-V": 23.6}, {"member": "MoCp2(NH2) (X = NH2, amido)", "ωB97M-V": 22.2}, {"member": "MoCp2(OH) (X = OH, hydroxo)", "ωB97M-V": 21.1}, {"member": "MoCp2(OMe) (X = OMe, methoxo)", "ωB97M-V": 23.2}]}]}